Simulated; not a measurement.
{"formula": "Ba2Pt4GaSn3", "space_group": "P-4m2", "property": "orbital make-up of the electronic states", "method": {"name": "r²SCAN, with Löwdin's projections of the states", "program": "our DFT code", "known_error": "In our tests on 61 crystals, our DFT code and VASP agreed within 0.05 eV on a centre and 1 point on a share nine times in ten, but another choice of orbitals often changes a share by 10 to 60% of itself, and typically moves a centre by 0.1 eV, or by 0.3 for an early metal's d and 0.7 for a metal's p."}, "notes": ["Our DFT code projects the states on free atoms' orbitals, made orthogonal by Löwdin's method, and our own script averages over energy, so counts and shares are approximate.", "A shell's centre is the mean energy of the middle 80% of its filled states, over all its element's atoms, and its marks are the means around their 10% and 90% points. Its count includes its share of the bonds, so a formally empty shell has one too.", "Energies are from the Fermi level, and states are counted down to −12 eV, or −17 for Ba 5p, Ga 4s, Ga 4p, Sn 5s and Sn 5p. A shell may have gaps between its marks, so its centre is a mean and needn't be a level. Weight in a distant band can pull a mark far out, and the centre too.", "Densities of states are of both spins, and are converged to about 5%, except beside narrow peaks and in dips. Those at the Fermi level are averaged over about 0.1 eV, so beside a steep edge they take in its tail.", "The rest of the states lies in shells that aren't named, such as most elements' outer s, or in no orbital, as between the atoms. Most metals' empty p shells aren't projected on, so their neighbours' counts and shares take in part of that weight.", "The empty d shell of Ba is projected on for the shares, and not for the counts.", "The d shell of Ba is wide enough to take in part of the neighbours' states, so its weight at the Fermi level can be too high.", "These states are calculated without spin–orbit coupling, which would split Ba 5p, Pt 5d and Sn 5p."], "values": {"filled_shells": {"Ba 5p": {"electrons_per_atom": 6.0, "centre_eV": -13.37, "lower_mark_eV": -13.5, "upper_mark_eV": -12.4}, "Pt 5d": {"electrons_per_atom": 9.2, "centre_eV": -3.22, "lower_mark_eV": -4.6, "upper_mark_eV": -1.8}, "Ga 4s": {"electrons_per_atom": 1.4, "centre_eV": -6.07, "lower_mark_eV": -8.4, "upper_mark_eV": -1.5}, "Ga 4p": {"electrons_per_atom": 2.2, "centre_eV": -3.09, "lower_mark_eV": -8.1, "upper_mark_eV": -0.3}, "Sn 5s": {"electrons_per_atom": 1.5, "centre_eV": -7.59, "lower_mark_eV": -9.2, "upper_mark_eV": -1.8}, "Sn 5p": {"electrons_per_atom": 2.9, "centre_eV": -3.17, "lower_mark_eV": -6.2, "upper_mark_eV": -0.4}}, "states_at_the_fermi_level_per_eV_per_atom": 0.6, "mean_states_per_eV_per_atom_in_ranges_from_the_fermi_level": {"−1.5 to 0 eV": 0.5, "−0.3 to 0 eV": 0.57, "0 to 0.3 eV": 0.51, "0 to 1.5 eV": 0.43}, "shares_at_the_fermi_level_percent": {"Sn 5p": 32, "Pt 5d": 22, "Ba 5d": 21, "Ga 4p": 12, "Sn 5s": 3, "Ga 4s": 1, "the rest": 9}, "states_at_the_fermi_level_per_eV_per_atom_of_its_element": {"Ba 5d": 0.62, "Pt 5d": 0.32, "Ga 4s": 0.047, "Ga 4p": 0.74, "Sn 5s": 0.059, "Sn 5p": 0.64}}, "structure": {"cell": {"a": 4.717, "c": 10.6}, "sites": [["Ba", "2g", 0, 0.5, 0.2511], ["Pt", "1a", 0, 0, 0], ["Pt", "1b", 0.5, 0.5, 0], ["Pt", "2g", 0, 0.5, 0.6192], ["Ga", "1c", 0.5, 0.5, 0.5], ["Sn", "1d", 0, 0, 0.5], ["Sn", "2g", 0, 0.5, 0.8767]], "relaxed_in": "r²SCAN", "starting_structure": "a calculated one from the Alexandria database"}, "ground_state": {"method": "r²SCAN", "program": "our DFT code", "energy_above_hull_meV_per_atom": 39, "magnetic_order": "none"}, "notes_on_the_results": {"notes": ["Within 1.5 eV of the Fermi level the density of states, per eV and atom and averaged over about 0.1 eV, is highest (0.60) at the Fermi level. Within 1.5 eV of the Fermi level it is lowest (0.31) at the lower end of that range."]}, "run_times": {"this_property": ["Our DFT code, r²SCAN single point with density of states, 2 runs (10 atoms, 256 k-points, 1,372-point k-mesh for the density of states): 43 to 44 s each on 16 vCPUs (AMD EPYC).", "Of these, the runs added for the analysis of the shells (methods run: r²SCAN) used 11 vCPU-minutes.", "Of these, the runs added for the analysis of the Fermi level (methods run: r²SCAN) used 12 vCPU-minutes.", "A calculation may also rest on runs that weren't added for it."]}}